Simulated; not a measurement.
{"subject": "SiGe with Mg on 1.56% of the Si sites (3.7×10²⁰ cm⁻³)", "series": ["Dopants on 1.56% of the Si sites of SiGe (3.7×10²⁰ cm⁻³)", "Mg on Si in SiGe"], "host": {"name": "SiGe", "space_group": "F-43m", "conventional_vectors_ang": {"a": [5.547, 0.0, 0.0], "b": [0.0, 5.547, 0.0], "c": [0.0, 0.0, 5.547]}, "about": "Its lattice was relaxed beforehand in our DFT code, with r²SCAN. It's an ordered model of an alloy whose real crystals are usually disordered.", "conduction_edge_at": "0.83 of the way from Γ to X", "valence_edge_at": "Γ"}, "cell": {"about": "One neutral dopant in a periodic cell with the undoped lattice, so the dopants form an ordered array, all of them substitutional, with no pairs, clusters or compensating defects. It doesn't show whether so much can be dissolved, or how much of it would be active in a real sample. In particular, one neutral dopant can't form a negative DX centre by taking another's electron.", "formula": "Ge64Si63Mg", "nearest_dopants_apart_ang": 15.7, "vectors_ang": [[0.0, 11.094, 11.094], [11.094, 0.0, 11.094], [11.094, 11.094, 0.0]]}, "structure": {"method": "r²SCAN in VASP 6.6.1 (our patched build), on a k-mesh of 3×3×3, through Γ, with our own optimiser. PBEsol first relaxed 6 starts with no symmetry in a cell of 64 atoms: the dopant on its site, with its neighbours moved out or in, with a bond broken in either of two ways, and shaken. r²SCAN then relaxed the lowest few there, each with the symmetry that it nearly had, and the best once more with no symmetry and a bond stretched. The lowest, and up to three others that might be lower at this concentration, were then relaxed in this cell. A form with less symmetry is taken only if it's lower by about 0.03 eV. In r²SCAN, a dopant whose valence differs from the replaced atom's began with a moment, and unless one is given lost it, or was lower without it. A hybrid's own relaxation, which wasn't run, might trap a carrier that this leaves free.", "site": "Si site, beside 4 Ge", "point_group": "-43m", "keeps_the_site's_symmetry": true, "dopant's_move_ang": 0.0, "bonds_ang": ["Ge 2.532", "Ge 2.532", "Ge 2.532", "Ge 2.532"], "the_replaced_atom's_bonds_ang": ["Ge 2.402", "Ge 2.402", "Ge 2.402", "Ge 2.402"], "atoms_near_the_dopant_ang": ["Mg 0.000 0.000 0.000", "Ge 1.462 -1.462 1.462", "Ge 1.462 1.462 -1.462", "Ge -1.462 -1.462 -1.462", "Ge -1.462 1.462 1.462", "Si 2.785 2.785 -0.014", "Si -2.785 -2.785 -0.014", "Si 2.785 -0.014 2.785", "Si 0.014 -2.785 2.785", "Si -2.785 -0.014 -2.785", "Si 0.014 2.785 -2.785", "Si -0.014 2.785 2.785", "Si -2.785 0.014 2.785", "Si -2.785 2.785 0.014", "Si -0.014 -2.785 -2.785", "Si 2.785 0.014 -2.785", "Si 2.785 -2.785 0.014"]}, "lattice_strain": {"method": "r²SCAN in VASP 6.6.1 (our patched build): the doped cell's stress, less the undoped cell's and corrected for the plane waves' cutoff and the forces left on its atoms, over the host's stiffness. This is the strain that would free the cell, to first order, averaged over the dopant's orientations. It includes the free carriers' own effect. The bands below are at the undoped lattice, and the gap's further change is the undoped host's under this strain, in r²SCAN.", "known_error": "Against measured lattices, for 17 dopants in Si, Ge, diamond, GaAs, GaSb and two oxides, the median error in the strain over the dopants' density was 0.25 Å³, or 9%, with every sign right, which passed our check. In those oxides, Nb's in SrTiO₃ was 1% too large, and Sn's in In₂O₃ 37% too small. It has no layered host.", "mean_linear_strain_percent": 0.125, "linear_strain_over_the_dopants'_density_ang3": 3.4, "gap's_further_change_eV": 0.006}, "bands": {"method": "Each method is a self-consistent run in VASP 6.6.1 (our patched build) on the structure above, with a Gaussian smearing of 0.08 eV and no spin–orbit coupling. Our own script unfolds its orbitals by projecting them on the host's Bloch states. A doped cell's band edge is where most of the weight of the host's edge state has gone, so the dopant's own states may lie in the gap beyond it. Where the dopant splits degenerate states, an edge or valley is the mean of those that fold onto one k-point of the cell. Changes are from the same cell with no dopant, and an edge's own shift is against the mean potential at the cores of the host's atoms beyond the dopant's neighbours. A share on an atom is that of the weight within all the atoms' spheres. Carriers count as free where over half of their orbital (or 35%, if that gives a whole number of them) lies on the host's few states nearest the edge, or nearly all on its nearest dozen, and the edge itself holds some. Two filled orbitals that share one such state evenly count as one. The plane waves reach 330 eV, with the PAW files Ge_GW, Mg_GW and Si_GW. Levels are from the doped cell's valence edge, and their ranges are over the k-points that were run. The dopant's own are the states with over a quarter of their weight on it, within the energies that were looked at. For these levels, an edge that isn't well defined is taken as the undoped cell's, aligned by the potential at the cores, or, in a cell with no free carriers or partly filled band, as its lowest empty level, if that is higher.", "known_error": "Which of a dopant's carriers are bound, and its own levels, weren't checked against measurements, and one dopant in a cell can't be a mixture of charge states. Mo on 6.25% of In₂O₃'s In sites has no free electrons here in HSE06, though measured Mo-doped films have 2 to 5×10²⁰ cm⁻³. In our tests on F in ZnO and Al in Si, a cutoff of 620 eV with finer grids moved the meta-GGAs' change of gap, Fermi level and mass by at most 1%. For Al in 54 atoms of Si, a finer k-mesh moved HSE06's by 3%, 1% and under 1%. The array's shape matters. For 147 dopants in two shapes of cell, scaled to one concentration, r²SCAN's change of gap differed by a median of 0.012 eV (28% of it), and for one in ten by over 0.04 eV, or more than its own size.", "r²SCAN, a meta-GGA": {"k_mesh": "5×5×5, through Γ", "spin": "It was started with a moment, and the array's moments are all parallel. An edge's level is the two spins' mean.", "outcome": "The dopant mixes so strongly with the host's valence band that its holes are neither clearly free nor clearly bound, so they are given no number, Fermi level or mass.", "undoped_gap_eV": 0.774, "conduction_edge": {"shift_eV": 0.036, "weight_kept_percent": 98, "on_the_dopant_percent": 0.2, "minority_spin_over_majority_eV": 0.001}, "valence_edge": {"note": "It isn't well defined, since the dopant spreads its weight over levels that lie well apart.", "split_in_the_minority_spin_between": [{"shift_eV": -0.29, "weight_percent": 33}, {"shift_eV": 0.217, "weight_percent": 66}]}, "next_valleys": [{"band": "conduction", "at": "L", "from_the_edge_when_undoped_eV": 0.421, "change_eV": -0.006}], "impurity_bands_in_the_gap": [{"spin": "majority", "mean_eV": 0.06, "range_eV": [-0.03, 0.2], "filled_percent": 38, "on_the_dopant_percent": 3, "on_its_neighbours_percent": 28, "can_hold_electrons": 1}, {"spin": "minority", "mean_eV": 0.08, "range_eV": [0.0, 0.22], "filled_percent": 26, "on_the_dopant_percent": 3, "on_its_neighbours_percent": 29, "can_hold_electrons": 1}], "energies_looked_at_eV": [-1.2, 2.6]}, "TASK, a meta-GGA made for band gaps": {"k_mesh": "5×5×5, through Γ", "spin": "It was started with a moment, and the array's moments are all parallel. An edge's level is the two spins' mean.", "outcome": "The dopant mixes so strongly with the host's valence band that its holes are neither clearly free nor clearly bound, so they are given no number, Fermi level or mass.", "undoped_gap_eV": 1.105, "conduction_edge": {"shift_eV": 0.038, "weight_kept_percent": 98, "on_the_dopant_percent": 0.1, "minority_spin_over_majority_eV": 0.001}, "valence_edge": {"note": "It isn't well defined, since the dopant spreads its weight over levels that lie well apart.", "split_in_the_minority_spin_between": [{"shift_eV": -0.341, "weight_percent": 29}, {"shift_eV": 0.22, "weight_percent": 69}]}, "next_valleys": [{"band": "conduction", "at": "L", "from_the_edge_when_undoped_eV": 0.541, "change_eV": -0.009}], "impurity_bands_in_the_gap": [{"spin": "minority", "mean_eV": 0.07, "range_eV": [-0.02, 0.22], "filled_percent": 26, "on_the_dopant_percent": 3, "on_its_neighbours_percent": 29, "can_hold_electrons": 1}], "energies_looked_at_eV": [-1.0, 2.9]}, "LAK, a meta-GGA made for gaps and bonding": {"k_mesh": "5×5×5, through Γ", "spin": "It was started with a moment, and the array's moments are all parallel. An edge's level is the two spins' mean.", "outcome": "The dopant mixes so strongly with the host's valence band that its holes are neither clearly free nor clearly bound, so they are given no number, Fermi level or mass.", "moment_bohr_magnetons": {"cell": 1.67, "in_the_dopant's_sphere": 0.05, "in_its_neighbours'": 0.43}, "undoped_gap_eV": 1.111, "conduction_edge": {"shift_eV": 0.033, "weight_kept_percent": 98, "on_the_dopant_percent": 0.2, "minority_spin_over_majority_eV": 0.007}, "valence_edge": {"note": "It isn't well defined, since the dopant spreads its weight over levels that lie well apart.", "split_in_the_minority_spin_between": [{"shift_eV": -0.221, "weight_percent": 48}, {"shift_eV": 0.332, "weight_percent": 50}]}, "next_valleys": [{"band": "conduction", "at": "L", "from_the_edge_when_undoped_eV": 0.451, "change_eV": -0.006}], "impurity_bands_in_the_gap": [{"spin": "minority", "mean_eV": 0.19, "range_eV": [0.07, 0.33], "filled_percent": 11, "on_the_dopant_percent": 4, "on_its_neighbours_percent": 36, "can_hold_electrons": 2}], "energies_looked_at_eV": [-0.9, 2.9]}, "no_result": {"HSE06": "It wasn't run in this cell."}}, "run_times": ["PBEsol relaxation of a doped cell in VASP, 6 runs (64 atoms): 205 to 863 s each on 8 vCPUs (AMD EPYC, Intel Xeon).", "r²SCAN relaxation of a doped cell in VASP (64 atoms): 389 s on 16 vCPUs (Intel Xeon).", "r²SCAN relaxation of a doped cell in VASP, 3 runs (64 to 128 atoms): 839 to 1,290 s each on 32 vCPUs (AMD EPYC).", "r²SCAN bands of the doped cell in VASP, 2 runs (128 atoms): 1,960 to 4,046 s each on 32 vCPUs (AMD EPYC).", "r²SCAN stress of the doped cell in VASP (128 atoms): 9,015 s on 32 vCPUs (Intel Xeon).", "r²SCAN stress of the undoped cell in VASP (128 atoms): 1,662 s on 32 vCPUs (AMD EPYC).", "r²SCAN bands of the undoped cell in VASP (128 atoms): 1,464 s on 32 vCPUs (AMD EPYC).", "r²SCAN bands of the undoped cell with carriers in a uniform background in VASP (128 atoms): 1,591 s on 32 vCPUs (AMD EPYC).", "TASK bands of the doped cell in VASP (128 atoms): 4,044 s on 32 vCPUs (AMD EPYC).", "TASK bands of the undoped cell in VASP (128 atoms): 1,194 s on 32 vCPUs (AMD EPYC).", "TASK bands of the undoped cell with carriers in a uniform background in VASP (128 atoms): 1,419 s on 32 vCPUs (AMD EPYC).", "LAK bands of the doped cell in VASP (128 atoms): 3,178 s on 32 vCPUs (AMD EPYC).", "LAK bands of the undoped cell in VASP (128 atoms): 1,503 s on 32 vCPUs (AMD EPYC)."]}